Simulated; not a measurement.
{"formula": "K2Na3TlO4", "space_group": "Pnnm", "property": "orbital make-up of the electronic states", "method": {"name": "r²SCAN, with Löwdin's projections of the states", "program": "our DFT code", "known_error": "In our tests on 61 crystals, our DFT code and VASP agreed within 0.05 eV on a centre and 1 point on a share nine times in ten, but another choice of orbitals often changes a share by 10 to 60% of itself, and typically moves a centre by 0.1 eV, or by 0.3 for an early metal's d and 0.7 for a metal's p."}, "notes": ["Our DFT code projects the states on free atoms' orbitals, made orthogonal by Löwdin's method, and our own script averages over energy, so counts and shares are approximate.", "A shell's centre is the mean energy of the middle 80% of its filled states, over all its element's atoms, and its marks are the means around their 10% and 90% points. Its count includes its share of the bonds, so a formally empty shell has one too.", "What a shell has below the lowest energy that is counted, as in the 2s bands of N, O and F, is left out, so its count can be short.", "Energies are from the valence-band top, and states are counted down to −12 eV, or −17 for K 3p and Tl 6s. A shell may have gaps between its marks, so its centre is a mean and needn't be a level. Weight in a distant band can pull a mark far out, and the centre too.", "The shares of the highest filled and the lowest empty state are means over any states that are degenerate with them. Those within 0.3 eV can differ, since a flatter band nearby can outweigh that state.", "These states are calculated without spin–orbit coupling, which would split Tl 6p.", "The remaining notes are on the crystal's structure and ground state.", "A real form can lie above another if it is made at high pressure or temperature. DFT can also misrank two forms, as r²SCAN puts rutile above anatase, and hcp Co above bcc.", "The gap in r²SCAN is typically 20 to 30% too narrow, by our tests."], "caution": "Some of these results are doubtful; see the notes after them.", "structure": {"cell": {"a": 9.221, "b": 9.551, "c": 7.678}, "sites": [["K", "4e", 0, 0, 0.2462], ["K", "4g", 0.2625, 0.2503, 0], ["Na", "4g", 0.2598, 0.9148, 0], ["Na", "8h", 0.0162, 0.3484, 0.2507], ["Tl", "4g", 0.227, 0.6197, 0], ["O", "4g", 0.0477, 0.7775, 0], ["O", "4g", 0.4393, 0.7224, 0], ["O", "8h", 0.1982, 0.5151, 0.2455]], "relaxed_in": "r²SCAN", "starting_structure": "a calculated one from the Materials Project"}, "values": {"filled_shells": {"K 3p": {"electrons_per_atom": 6.0, "centre_eV": -12.71, "lower_mark_eV": -13.1, "upper_mark_eV": -12.3}, "Tl 6s": {"electrons_per_atom": 1.0, "centre_eV": -5.04, "lower_mark_eV": -12.8, "upper_mark_eV": -4.6}, "Tl 6p": {"electrons_per_atom": 0.9, "centre_eV": -1.66, "lower_mark_eV": -2.7, "upper_mark_eV": -1.3}, "O 2p": {"electrons_per_atom": 5.2, "centre_eV": -0.79, "lower_mark_eV": -2.4, "upper_mark_eV": -0.2}}, "shares_within_0.3_eV_of_the_valence_band_top_percent": {"O 2p": 95, "the rest": 5}, "shares_within_0.3_eV_of_the_conduction_band_bottom_percent": {"O 2p": 29, "Tl 6s": 11, "the rest": 59}, "shares_of_the_highest_filled_state_percent": {"O 2p": 95, "the rest": 4}, "shares_of_the_lowest_empty_state_percent": {"O 2p": 24, "Tl 6s": 10, "the rest": 66}}, "ground_state": {"method": "r²SCAN", "program": "our DFT code", "energy_above_hull_meV_per_atom": 6, "magnetic_order": "none"}, "notes_on_the_results": {"notes": ["The highest energy at which K 3p holds most of the states is −12.26 eV, and the next band begins 2.40 eV above that.", "The rest of the states lies in shells that aren't named, such as most elements' outer s, or in no orbital, as between the atoms. At the conduction-band bottom it is so large that the named shells are a poor description. Most metals' empty p shells aren't projected on, so their neighbours' counts and shares take in part of that weight.", "The remaining notes are on the crystal's structure and ground state.", "The crystal lies 6 meV per atom above another structure of this formula, one from our own calculations in space group P2_1/m."]}, "run_times": {"this_property": ["Our DFT code, r²SCAN single point with density of states (40 atoms, 36 k-points, 288-point k-mesh for the density of states): 1.7 min on 16 vCPUs (AMD EPYC)."]}}